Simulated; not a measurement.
{"formula": "Cs2MnTiSe4", "space_group": "Fddd", "property": "electric field gradients and quadrupole couplings", "method": {"name": "r²SCAN+rVV10", "program": "dft", "known_error": "In our tests on 74 crystals, none a known magnet or with a U, 83 quadrupole couplings lay typically 10% from the measured ones, but small ones can be far off, and in four salts with nearly degenerate d orbitals Fe's Mössbauer splittings were mostly 1.6 to 3 times too large."}, "notes": ["The gradients are for atoms at rest. Vzz is the tensor's principal value of largest size. A coupling is the size of eQVzz/h, for the isotope's tabulated quadrupole moment Q (Stone, IAEA, INDC(NDS)-0833, 2021).", "The gradients are those of the magnetic state, whose order, uneven filling of the orbitals or slight distortion can give a site a gradient or an asymmetry that the structure's symmetry forbids. Where it makes a site's atoms differ, the largest is given. An NQR line leaves out the hyperfine field of that order, which would split it.", "The remaining notes are on the crystal's structure and ground state.", "Without a U, the gap in r²SCAN+rVV10 of a compound with moments on an open d shell can be several times too narrow.", "r²SCAN+rVV10 can choose the wrong magnetic order, or give one to a crystal that really has none."], "values": {"sites": {"Cs": {"Vzz_1e21_V_per_m2": 5.29, "asymmetry": 0.6, "isotope": "133Cs", "quadrupole_coupling_size_MHz": 0.439, "highest_NQR_line_MHz": 0.091}, "Mn": {"Vzz_1e21_V_per_m2": -3.28, "asymmetry": 0.25, "Vzz_axis": "along a", "isotope": "55Mn", "quadrupole_coupling_size_MHz": 26.2, "highest_NQR_line_MHz": 7.75}, "Ti": {"Vzz_1e21_V_per_m2": -1.39, "asymmetry": 0.35, "isotope": "49Ti", "quadrupole_coupling_size_MHz": 8.29, "highest_NQR_line_MHz": 1.75}, "Se": {"Vzz_1e21_V_per_m2": 4.82, "asymmetry": 0.19}}}, "structure": {"origin_choice": 2, "cell": {"a": 6.081, "b": 14.153, "c": 25.186}, "sites": [["Cs", "16g", 0.125, 0.125, 0.3017], ["Mn", "8a", 0.125, 0.125, 0.125], ["Ti", "8b", 0.125, 0.125, 0.625], ["Se", "32h", 0.1117, 0.278, 0.8218]], "relaxed_in": "r²SCAN+rVV10", "starting_structure": "a guess, made by putting other elements into another crystal's structure, and relaxing or resizing it with learned potentials"}, "ground_state": {"method": "r²SCAN+rVV10", "program": "dft", "energy_above_hull_meV_per_atom": 5, "magnetic_order": "antiferromagnetic"}, "notes_on_the_results": {"notes": ["By Löwdin's projections, Mn's d orbitals hold 5.38 electrons, and dxy + dx²−y² − (dxz + dyz)/2 − dz² is −0.06, with z along the axis of Vzz. These counts move charge from anions to cations, so they compare only between sites with like neighbours, and to about 0.03 electron. A positive imbalance makes Vzz more positive, but uneven p orbitals, which aren't counted, often outweigh it."]}, "run_times": {"this_property": ["r²SCAN+rVV10 single point with electric field gradients (16 atoms, 80 k-points, spin-polarised): 35 s on 16 vCPUs (AMD EPYC).", "r²SCAN+rVV10 single point (16 atoms, 80 k-points, spin-polarised): 63 s on 16 vCPUs (AMD EPYC).", "Together these used 26 vCPU-minutes."]}}